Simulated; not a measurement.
{"formula": "NaBr", "space_group": "Fm-3m", "property": "relaxed structure and ground state", "method": {"name": "optB86b-vdW", "program": "VASP 6.6.1", "in_general": "The crystal is relaxed with density functional theory in VASP, a plane-wave PAW code, using optB86b-vdW, a nonlocal van der Waals functional, with spin. DFT starts from a learned potential's guess (PET-MAD or PET-OMat) where that lies near the starting structure, and from the starting structure too where the guess goes far. A few collinear magnetic orders are tried wherever a moment survives, and the relaxation keeps the starting symmetry unless such an order lowers it. All this is at 0 K, for perfectly ordered crystals, without zero-point energy, spin–orbit coupling or a Hubbard U. VASP gives the energies, forces and stresses, and our own optimiser moves the atoms and the cell, with the stress corrected for the finite cutoff."}, "structure": {"cell": {"a": 5.946}, "sites": [["Na", "4a", 0, 0, 0], ["Br", "4b", 0.5, 0.5, 0.5]], "relaxed_in": "optB86b-vdW", "starting_structure": "a measured one from the Crystallography Open Database", "before_relaxation": {"space_group": "Fm-3m", "cell": {"a": 5.974}, "sites": [["Na", "4a", 0, 0, 0], ["Br", "4b", 0.5, 0.5, 0.5]]}}, "values": {"volume_Å3_per_atom": 26.28, "density_g_per_cm3": 3.25, "formation_energy_eV_per_atom": -1.634, "band_gap_eV": 4.17, "least_direct_gap_eV": 4.17, "magnetic_order": "none"}, "measured": ["Measured at 305 K: a = 5.974 Å (Deshpande, Acta Crystallographica, 1961; COD 9007464). The relaxed volume is 1.4% smaller."], "notes_on_the_results": {"notes": ["Relaxed NaBr: space group Fm-3m, 2 atoms in the primitive cell, 26.28 Å³ per atom, 3.25 g/cm³", "Neighbours: Na has 6 Br at 2.97 Å [NaBr₆ octahedron]. Br has 6 Na at 2.97 Å.", "Formation energy: −1.634 eV per atom, from bcc Na (space group Im-3m) and solid Br₂ (space group Cmce).", "Magnetism: no moments survive from a start with parallel spins.", "Band gap (optB86b-vdW): 4.17 eV, direct, at Γ."]}, "run_times": {"this_calculation": ["VASP, optB86b-vdW single point, 2 runs (2 atoms): 7 s (5×5×5 k-mesh, spin-polarised, light settings) and 7 s (7×7×7 k-mesh) on 16 vCPUs (AMD EPYC).", "The learned potential PET-OMat, finite-difference Hessian to precondition DFT's relaxation (2 atoms): 10 s on 4 vCPUs (AMD EPYC).", "VASP, optB86b-vdW relaxation (2 atoms, 5×5×5 k-mesh, 3 steps): 25 s on 16 vCPUs (Intel Xeon).", "VASP, optB86b-vdW single point with band energies (2 atoms, 6×6×6 k-mesh, bands at 47 k-points): 16 s on 16 vCPUs (Intel Xeon).", "Together these used 15 vCPU-minutes."]}}